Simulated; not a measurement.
{"material": "amorphous SiO₂/largely crystalline HfO₂ with an oxide layer of 50% Eu and 50% Lu, at 10.9×10¹⁴ cations/cm²", "family": "thinner and thicker dipole layers between amorphous silica and largely crystalline hafnia", "design": {"dopant": "Eu", "codopant": "Lu", "share": 50, "cations": 12}, "added_cations_1e14_per_cm2": {"Eu": 5.44, "Lu": 5.44}, "method": "Learned potentials made this structure. NEP89 quenched the two films, and PET-MAD relaxed them, and then, with every mass set to 25 u, melted the middle of the stack at 5000 K, held it at 3200 K for 4.5 ps, cooled it to 1400 K in 9 ps and then to 100 K, and relaxed it. r²SCAN in VASP at 420 eV (PAW, Γ point, dipole correction) then relaxed it for up to 12 steps, towards 0.12 eV/Å. Atoms tagged 0 stayed where the potentials put them, and those tagged 2 moved as one body. A threshold shift is the vacuum step of a blank, which is the same stack with a layer of HfO₂, less this stack's. The learned potential is poor for open 4f shells, so it melted Y in place of Eu, and only the DFT relaxation tells the two apart. There Eu is trivalent, with its 4f electrons held in the core, so their levels are left out of the gap. Our DFT code has no PAW file of Eu, Gd or Yb with 4f in the core, so VASP calculated these cells. The undoped ones are our DFT code's. The blank's layer has as many cations as this one. What HSE06 adds to the blank is taken from a blank with eight. No cell was tested for whether bonds still join the silica to the hafnia.", "check_against_measurements": "At this dose the method failed its check. With La, Al and Y, mean shifts from the blank were 0.37 V off, where predicting no shift gives 0.29, though the three came out in the measured order. From the stack with no layer, which wasn't the check's zero, they were 0.20 V off. The measured values were interpolated or scaled from other doses, and the other elements and quantities are unchecked at this one. No measured shift was compared for Eu. No measured shift was compared for Lu.", "limits": "There is no silicon channel, gate metal or fixed charge, and the layer was put at the interface by hand. The potentials have no explicit long-range electrostatics. PET-MAD's energies favour large dipoles more than r²SCAN's do, so it probably exaggerates differences between layers. The slab's free faces can set its gap. The melt's height is fixed by an assumed volume for each oxide, which the added thickness mostly repeats.", "note": "This is one small glass. Its step scatters from glass to glass by 0.6 to 1.2 V, depending on the layer, so only the mean of many is a prediction. A state's shares are of its weight inside VASP's PAW spheres, and another division would give other shares.", "zero_of_the_shifts": "The blank only adds HfO₂ to HfO₂, which should shift nothing, yet its vacuum step lies 0.41 ± 0.05 V from that of the stack with no layer, for an unknown cause. So the zero of these shifts is unsure by about that much, and those from the blank were mostly more negative than the measured ones.", "threshold_shift_of_all_cells_V": {"mean": -0.545, "standard_error": 0.083, "cells": 128, "mean_from_the_stack_with_no_layer": -0.135}, "r2SCAN": {"vacuum_step_hafnia_less_silica_eV": -1.325, "slab_gap_eV": 4.29, "highest_filled_state_shares": {"Si": 0.0, "O": 0.94, "Hf": 0.0, "Eu": 0.03, "Lu": 0.03}, "lowest_empty_state_shares": {"Si": 0.01, "O": 0.24, "Hf": 0.42, "Eu": 0.15, "Lu": 0.17}, "threshold_shift_V": -0.82, "largest_force_left_eV_per_angstrom": 0.172, "dopants": {"Eu": {"effective_coordination_number": 5.31, "oxygen_bond_angstrom": 2.311, "share_of_its_oxygens_on_Si": 0.39, "share_of_its_oxygens_on_Hf": 0.55}, "Lu": {"effective_coordination_number": 5.04, "oxygen_bond_angstrom": 2.183, "share_of_its_oxygens_on_Si": 0.37, "share_of_its_oxygens_on_Hf": 0.52}}, "Si_O_Si_bridges": 40, "oxygens_on_one_Si": 16, "O_O_bonds": 0}, "structure_from_the_learned_potentials": {"cell_angstrom": [10.5, 10.5, 30.0], "elements": "Si O O Si O O Si O O O O O O O O O O O Si Si O Si O O O O Si Si O O Si O O Si Si O Si O Si Si O O O O Si Si O O O O O O O Si Si O O O Si Si Si O O Si O O O Si O O O Si O Hf Hf O Hf O O O Hf O O Hf O O O O O O Hf Hf Hf O O O O Hf O Hf Hf O O Hf Hf O O Hf O Hf Hf O Hf O Hf O Hf O O O O O Hf O O Hf O O O Hf O O O O O O O O O O O Hf O Hf Eu O O O O Eu Eu O Eu O Lu O Lu O O Lu Lu O Eu O Lu O O O Eu O O Lu O O", "tags": "110110010111001001101111011001000100010100000111100100100011011010001010111222122112212221121211222211121221122221121111221122121121211221221112111111111111111111111111111111", "positions_angstrom": [[5.247, 9.163, 10.764], [3.559, 6.695, 9.559], [6.627, 9.704, 5.196], [9.773, 2.375, 16.483], [0.036, 6.272, 12.292], [6.718, 4.893, 7.389], [4.509, 2.993, 8.102], [5.899, 2.893, 8.967], [7.6, 8.615, 7.487], [1.948, 0.418, 12.489], [5.032, 5.187, 11.221], [3.303, 0.875, 15.528], [5.556, 5.339, 5.052], [1.045, 4.351, 5.713], [4.175, 9.787, 9.682], [8.348, 3.036, 8.053], [1.243, 9.675, 5.326], [7.402, 4.78, 9.938], [1.076, 6.153, 11.062], [0.204, 8.68, 6.103], [4.67, 7.83, 11.619], [7.403, 1.196, 15.281], [5.508, 10.218, 11.939], [0.926, 7.384, 10.011], [4.457, 6.346, 7.172], [0.024, 5.583, 19.312], [4.033, 6.435, 11.068], [7.862, 9.688, 6.272], [9.864, 2.401, 6.016], [3.671, 2.76, 13.689], [4.021, 10.445, 8.212], [7.293, 3.114, 5.604], [2.915, 6.08, 5.079], [0.638, 3.249, 9.697], [3.371, 5.82, 8.234], [4.822, 3.277, 6.523], [7.117, 3.914, 8.633], [6.763, 3.378, 12.082], [1.555, 5.878, 5.968], [6.674, 4.862, 11.398], [3.652, 4.265, 8.652], [3.831, 10.454, 5.092], [1.917, 5.953, 7.55], [3.85, 1.557, 8.302], [6.113, 4.17, 6.051], [0.967, 0.715, 11.193], [7.766, 0.201, 9.506], [0.846, 6.796, 14.79], [6.487, 8.504, 9.951], [1.891, 1.73, 5.945], [5.171, 9.845, 7.23], [9.644, 3.014, 10.194], [8.015, 0.734, 6.761], [0.844, 2.901, 6.449], [10.242, 7.193, 13.638], [9.223, 9.119, 5.594], [2.683, 10.059, 7.376], [0.941, 3.118, 8.063], [0.193, 8.7, 9.346], [7.736, 9.136, 9.099], [2.395, 0.167, 5.89], [2.596, 6.237, 11.907], [6.251, 1.492, 14.191], [8.362, 2.306, 6.582], [0.827, 10.002, 10.099], [4.749, 7.971, 5.173], [0.517, 7.113, 5.711], [4.431, 6.442, 5.558], [9.122, 8.472, 9.65], [0.293, 8.938, 7.71], [1.11, 4.745, 10.261], [5.069, 9.499, 5.631], [7.686, 7.345, 20.549], [3.881, 3.816, 19.378], [9.295, 7.303, 19.311], [3.78, 9.031, 23.128], [4.898, 7.283, 23.417], [6.262, 0.28, 24.89], [2.392, 7.452, 20.585], [3.779, 5.536, 23.129], [4.895, 0.282, 23.415], [7.932, 5.274, 18.869], [0.338, 2.227, 15.234], [7.561, 9.025, 24.518], [3.78, 2.034, 23.127], [2.481, 4.951, 15.646], [9.03, 5.529, 23.129], [6.307, 2.026, 22.931], [8.705, 0.276, 24.94], [5.072, 5.799, 14.208], [9.32, 3.821, 19.616], [2.312, 9.03, 24.522], [6.554, 5.52, 20.692], [3.456, 3.783, 24.941], [10.419, 7.238, 21.227], [5.413, 3.226, 16.166], [8.705, 3.774, 24.939], [4.895, 3.784, 23.415], [8.71, 7.277, 24.946], [7.558, 2.025, 24.516], [9.295, 0.365, 19.166], [7.785, 3.918, 21.008], [4.347, 10.043, 17.409], [2.31, 2.032, 24.517], [4.572, 1.569, 17.09], [1.014, 3.782, 24.891], [9.032, 9.025, 23.128], [6.353, 9.306, 17.367], [2.445, 3.571, 20.768], [10.149, 7.277, 23.42], [10.145, 3.777, 23.416], [1.061, 9.02, 22.938], [7.56, 5.526, 24.518], [10.343, 0.274, 21.308], [6.305, 9.003, 20.845], [3.462, 7.284, 24.948], [1.223, 9.1, 20.875], [5.398, 2.449, 18.794], [5.626, 8.437, 19.004], [5.223, 0.16, 21.3], [6.308, 9.023, 22.934], [6.268, 7.277, 24.891], [2.758, 9.309, 16.194], [2.586, 5.375, 19.003], [6.264, 3.78, 24.889], [2.31, 5.532, 24.521], [0.022, 2.058, 19.464], [1.057, 2.026, 22.933], [5.101, 3.858, 21.156], [1.324, 1.862, 20.909], [6.308, 5.527, 22.933], [5.163, 7.199, 21.254], [1.058, 5.526, 22.935], [10.486, 3.906, 21.31], [10.434, 9.087, 19.318], [3.456, 0.283, 24.94], [9.029, 2.025, 23.125], [3.552, 8.628, 14.544], [1.018, 7.276, 24.896], [1.014, 0.282, 24.89], [8.034, 2.34, 18.923], [1.364, 5.568, 20.809], [5.261, 5.321, 19.003], [10.146, 0.276, 23.416], [8.178, 1.737, 10.938], [2.701, 7.605, 17.285], [8.186, 2.598, 15.847], [0.868, 9.682, 15.783], [3.041, 2.722, 17.692], [9.292, 8.652, 16.008], [6.586, 7.293, 13.798], [8.546, 0.155, 14.803], [6.55, 1.964, 20.721], [7.659, 10.479, 20.297], [3.002, 6.492, 14.281], [9.833, 7.093, 17.364], [2.371, 2.913, 15.43], [9.997, 0.92, 11.931], [10.032, 3.743, 17.332], [6.926, 3.709, 17.653], [0.145, 0.227, 13.958], [10.371, 8.769, 13.34], [1.093, 5.828, 17.124], [9.684, 0.951, 17.254], [5.508, 3.638, 14.003], [2.321, 0.217, 20.459], [1.511, 2.05, 10.422], [7.288, 6.011, 12.284], [4.045, 0.586, 13.381], [6.786, 8.302, 15.802], [8.255, 9.185, 18.044], [3.895, 7.145, 19.11], [8.769, 7.084, 14.353], [6.594, 0.726, 16.664]]}, "structure_after_r2SCAN": {"cell_angstrom": [10.5, 10.5, 30.0], "elements": "Si O O Si O O Si O O O O O O O O O O O Si Si O Si O O O O Si Si O O Si O O Si Si O Si O Si Si O O O O Si Si O O O O O O O Si Si O O O Si Si Si O O Si O O O Si O O O Si O Hf Hf O Hf O O O Hf O O Hf O O O O O O Hf Hf Hf O O O O Hf O Hf Hf O O Hf Hf O O Hf O Hf Hf O Hf O Hf O Hf O O O O O Hf O O Hf O O O Hf O O O O O O O O O O O Hf O Hf Eu O O O O Eu Eu O Eu O Lu O Lu O O Lu Lu O Eu O Lu O O O Eu O O Lu O O", "tags": "110110010111001001101111011001000100010100000111100100100011011010001010111222122112212221121211222211121221122221121111221122121121211221221112111111111111111111111111111111", "positions_angstrom": [[5.283, 9.086, 10.706], [3.524, 6.721, 9.538], [6.627, 9.704, 5.196], [9.77, 2.316, 16.255], [-0.026, 6.209, 12.202], [6.718, 4.893, 7.389], [4.509, 2.993, 8.102], [5.893, 2.908, 8.981], [7.6, 8.615, 7.487], [1.931, 0.368, 12.395], [5.043, 5.194, 11.105], [3.28, 0.907, 15.329], [5.556, 5.339, 5.052], [1.045, 4.351, 5.713], [4.204, 9.811, 9.698], [8.348, 3.036, 8.053], [1.243, 9.675, 5.326], [7.453, 4.814, 9.888], [1.048, 6.118, 11.009], [0.204, 8.68, 6.103], [4.626, 7.81, 11.576], [7.384, 1.218, 15.0], [5.679, 10.045, 11.93], [0.918, 7.36, 9.978], [4.457, 6.346, 7.172], [0.004, 5.483, 19.104], [4.0, 6.409, 11.033], [7.862, 9.688, 6.272], [9.864, 2.401, 6.016], [3.656, 2.79, 13.485], [4.021, 10.445, 8.212], [7.293, 3.114, 5.604], [2.915, 6.08, 5.079], [0.615, 3.231, 9.678], [3.371, 5.82, 8.234], [4.822, 3.277, 6.523], [7.117, 3.914, 8.633], [6.794, 3.539, 12.076], [1.555, 5.878, 5.968], [6.704, 4.978, 11.317], [3.652, 4.265, 8.652], [3.831, 10.454, 5.092], [1.917, 5.953, 7.55], [3.85, 1.557, 8.302], [6.113, 4.17, 6.051], [0.965, 0.69, 11.103], [7.678, 0.145, 9.52], [0.79, 6.799, 14.655], [6.458, 8.38, 9.858], [1.891, 1.73, 5.945], [5.171, 9.845, 7.23], [9.626, 2.986, 10.187], [8.015, 0.734, 6.761], [0.844, 2.901, 6.449], [10.161, 7.167, 13.508], [9.223, 9.119, 5.594], [2.683, 10.059, 7.376], [0.941, 3.118, 8.063], [0.185, 8.673, 9.327], [7.72, 9.091, 9.09], [2.395, 0.167, 5.89], [2.566, 6.204, 11.866], [6.275, 1.583, 13.889], [8.362, 2.306, 6.582], [0.849, 9.98, 10.026], [4.749, 7.971, 5.173], [0.517, 7.113, 5.711], [4.431, 6.442, 5.558], [9.116, 8.457, 9.644], [0.293, 8.938, 7.71], [1.11, 4.717, 10.216], [5.069, 9.499, 5.631], [7.651, 7.256, 20.297], [3.88, 3.798, 19.098], [9.289, 7.184, 19.146], [3.797, 8.946, 22.846], [4.914, 7.198, 23.135], [6.279, 0.195, 24.608], [2.348, 7.392, 20.306], [3.795, 5.451, 22.847], [4.912, 0.196, 23.133], [7.918, 5.175, 18.619], [0.334, 2.185, 15.006], [7.578, 8.94, 24.236], [3.797, 1.948, 22.845], [2.482, 4.928, 15.397], [9.047, 5.444, 22.847], [6.323, 1.94, 22.649], [8.722, 0.19, 24.658], [4.979, 5.88, 13.947], [9.322, 3.729, 19.372], [2.329, 8.945, 24.24], [6.54, 5.438, 20.434], [3.473, 3.698, 24.659], [10.409, 7.153, 20.98], [5.442, 3.256, 15.92], [8.722, 3.689, 24.657], [4.912, 3.699, 23.133], [8.726, 7.192, 24.664], [7.574, 1.94, 24.234], [9.267, 0.294, 18.912], [7.798, 3.862, 20.751], [4.323, 10.125, 17.251], [2.326, 1.947, 24.235], [4.562, 1.603, 16.824], [1.03, 3.697, 24.609], [9.048, 8.94, 22.846], [6.3, 9.339, 17.163], [2.446, 3.476, 20.459], [10.166, 7.192, 23.138], [10.162, 3.692, 23.134], [1.077, 8.935, 22.656], [7.577, 5.441, 24.236], [10.353, 0.199, 21.049], [6.302, 8.924, 20.587], [3.478, 7.199, 24.666], [1.2, 9.042, 20.601], [5.393, 2.452, 18.499], [5.581, 8.416, 18.762], [5.201, 0.054, 21.036], [6.325, 8.938, 22.652], [6.285, 7.192, 24.609], [2.785, 9.355, 16.035], [2.585, 5.35, 18.78], [6.28, 3.695, 24.607], [2.326, 5.447, 24.239], [-0.004, 1.978, 19.214], [1.073, 1.94, 22.651], [5.091, 3.822, 20.886], [1.318, 1.791, 20.632], [6.324, 5.442, 22.651], [5.147, 7.119, 20.986], [1.074, 5.441, 22.653], [10.506, 3.801, 21.047], [10.373, 9.001, 19.079], [3.472, 0.198, 24.658], [9.046, 1.939, 22.843], [3.595, 8.678, 14.393], [1.035, 7.191, 24.614], [1.031, 0.197, 24.608], [8.033, 2.252, 18.646], [1.373, 5.487, 20.554], [5.246, 5.302, 18.763], [10.162, 0.191, 23.134], [8.113, 1.705, 11.001], [2.755, 7.609, 17.044], [8.188, 2.573, 15.637], [0.914, 9.68, 15.594], [3.039, 2.773, 17.405], [9.283, 8.664, 15.837], [6.455, 7.519, 13.56], [8.523, 0.178, 14.52], [6.531, 1.875, 20.433], [7.669, 10.373, 20.084], [2.968, 6.553, 14.185], [9.761, 7.061, 17.219], [2.34, 2.913, 15.167], [10.006, 0.875, 11.844], [10.028, 3.679, 17.116], [6.964, 3.638, 17.385], [0.15, 0.181, 13.81], [10.318, 8.742, 13.199], [1.046, 5.776, 16.908], [9.689, 0.882, 17.002], [5.441, 3.726, 13.823], [2.287, 0.137, 20.166], [1.513, 2.04, 10.378], [7.278, 6.221, 12.08], [4.059, 0.574, 13.194], [6.709, 8.276, 15.666], [8.182, 9.302, 17.785], [3.905, 7.089, 18.884], [8.692, 7.082, 14.217], [6.518, 0.723, 16.334]]}, "run_times": ["melt and quench of 2 cells with the learned potential PET-MAD, 64 runs (174 atoms): 2,977 to 5,186 s each on 4 vCPUs (AMD EPYC, Intel Xeon).", "r²SCAN relaxation in VASP, 128 runs (174 atoms): 2,202 to 7,858 s each on 16 vCPUs (AMD EPYC, Intel Xeon).", "HSE06 single point in VASP, 4 runs (174 atoms): 1,638 to 2,605 s each on 16 vCPUs (AMD EPYC, Intel Xeon)."]}